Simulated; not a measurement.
{"formula": "PuPd3", "space_group": "Pm-3m", "property": "Bader charges", "method": {"name": "r²SCAN, with Bader's analysis of the density", "program": "our DFT code", "known_error": "In our tests on over 100 crystals, our DFT code's and VASP's mean charges of an element differed by 0.01 e in the median, and by about 0.3 e at most, in perchlorates, where our DFT code's match a calculation with all the electrons."}, "notes": ["A Bader charge is not an oxidation state: in a salt it's usually smaller, and in an alloy it also counts how the atoms share the space.", "Our own script averages the atoms' charges, and gives any maximum of the density on a bond between two like atoms of a non-metal or metalloid to those atoms.", "Electrons between the atoms, as in an electride, count as an atom's unless the density has a maximum there.", "The values leave out spin–orbit coupling.", "The remaining notes are on the crystal's structure and ground state.", "A partly filled 5f shell has several states in r²SCAN, and a calculation can end in one that is up to 0.1 eV per atom above the lowest, with another gap and another ranking of the magnetic orders. In our tests, r²SCAN's volumes for metals with moments on plutonium ran from 6% too small to 10% too large.", "The ground state's moments on plutonium are the spins alone, without the orbital moments that spin–orbit coupling brings. The real moments on plutonium, and their order, may be quite different, and in many such metals they vanish.", "DFT can miss strong correlation in the 5f bands of plutonium, so the real states at the Fermi level may be quite different.", "r²SCAN can give a metal moments that are too large, or that the real one lacks, and can choose the wrong order."], "caution": "The crystal's structure or ground state is in some doubt; see the notes after the results.", "values": {"mean_charges_e": {"Pu": 1.4, "Pd": -0.47}, "mean_basin_volumes_Å3": {"Pu": 17.9, "Pd": 17.6}}, "structure": {"cell": {"a": 4.137}, "sites": [["Pu", "1a", 0, 0, 0], ["Pd", "3c", 0, 0.5, 0.5]], "relaxed_in": "r²SCAN", "starting_structure": "a measured one from the Crystallography Open Database"}, "ground_state": {"method": "r²SCAN", "program": "our DFT code", "energy_above_hull_meV_per_atom": 0, "magnetic_order": "antiferromagnetic"}, "notes_on_the_results": {"notes": ["The remaining notes are on the crystal's structure and ground state.", "Learned potentials relaxed some other structures of this formula and put them higher, and DFT didn't calculate them, so one may still be lower.", "Spin–orbit coupling takes the ground state's density of states at the Fermi level from 0.79 to 1.34 per eV per atom. So large a change may come from a sharp peak, and is then unreliable."]}, "run_times": {"this_property": ["Our DFT code, r²SCAN single point with Bader charges (8 atoms, 576 k-points, spin-polarised): 67 s on 4 vCPUs (AMD EPYC)."]}}